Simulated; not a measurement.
{"conductor": "Ta (bcc)", "boundary": "Σ9 (552)/(-1-12)[1-10] asymmetric tilt boundary", "disorientation_deg": 38.9, "series": ["The resistance of grain boundaries in Ta (bcc): the misorientation of the (114) twin, on other planes through [1-10]", "The resistance of the Σ9 (552)/(-1-12)[1-10] asymmetric tilt boundary in cubic conductors"], "method": "Landauer transmission at zero bias between two semi-infinite perfect crystals, from plane-wave PAW DFT in our DFT code, in r²SCAN, PBEsol, LAK (the meta-GGA of Lebeda, Aschebrock and Kümmel) and PBEsol+SOC (with spin–orbit coupling), all on one structure. The junction's potential comes from a slab of 223 atoms, with about 15 Å or more of each crystal, k-points that span 38 Å or more, a Gaussian smearing of 0.1 eV and no search for lower electronic states. Each crystal's potential comes from a bulk run of its own. The plane waves fade out smoothly around 330 eV in r²SCAN, 300 eV in PBEsol, 570 eV in LAK and 300 eV in PBEsol+SOC. The conductance per area, G, is averaged over the electrons' energies at 300 K, with the atoms at rest, and is summed over 115 inequivalent k-points in r²SCAN, which the program refined. With G₁ and G₂ the perfect crystals' ballistic conductances, the specific resistance is 1/G − (1/G₁ + 1/G₂)/2, a formula that takes the arriving electrons' directions to be randomised. 1 fΩ m² is 10⁻¹⁵ Ω m². In r²SCAN, PBEsol, LAK and PBEsol+SOC we left out the program's second self-consistent run, at 300 K and on refined k-points.", "structure_found_by": "The clean boundary is flat, ordered and at 0 K. 3,825 trials on interatomic potentials, ranked by the learned potential PET-MAD, proposed its forms. r²SCAN relaxed the best in a periodic bicrystal, whose boundaries are about 14 Å apart, and this is the lowest that ended soundly, or the simplest that ties with it. It was then set between two perfect crystals at r²SCAN's lattice, which were held at the offset of that bicrystal's grains, and r²SCAN relaxed the 21 Å between them again, in a slab with about 7 Å or more of each.", "tests": "On 15 ordered grain boundaries in 11 conductors, 25 Å of each crystal in the slab changed the resistance by at most 0.5%. Relaxing a region about 10 Å thicker around each of those boundaries changed its resistance by at most 2%. As a second code, SIESTA with TBtrans repeated 200 of our smaller ordered boundaries in PBEsol, on the same structures and by the same formula. Of those, 95 had a guest, and 183 were drawn at random. It gave no result on 2 more. Our DFT code's whole resistance differed from SIESTA's by a median 1.3%, and by at most 20%.", "lab_check": "This method missed its lab check. As a share of what measured polycrystals show for each boundary crossed, which is itself uncertain by up to twofold, the median resistance of clean coincidence boundaries was about 90% in Al, 20% in Cu and 20% in Ni. Against less certain measurements it was about 50% in Au and 80% in Mo. Aluminium's coherent twin resisted 9 times as much as in its one measurement, in each of two programs. Earlier studies by this method missed too, as real boundaries in bulk metals resisted more than the calculated ones.", "doubts": ["Some of these results are doubtful; see the notes after them."], "results": {"r²SCAN": {"specific_resistance_fOhm_m2": 1.2, "conductance_per_fOhm_m2": 0.5618, "perfect_crystal's_ballistic_conductance_per_fOhm_m2": {"lower grain": 1.71, "upper grain": 1.73}, "percent_of_channels_reflected": {"lower grain": 67.2, "upper grain": 67.5}, "percent_that_must_reflect_for_want_of_a_channel_at_the_same_wavevector_of_this_cell": {"lower grain": 7.0, "upper grain": 8.0}, "program's_estimate_of_the_k_sum's_error_in_the_conductance_percent": 0.6}, "PBEsol": {"specific_resistance_fOhm_m2": 1.1, "conductance_per_fOhm_m2": 0.601, "perfect_crystal's_ballistic_conductance_per_fOhm_m2": {"lower grain": 1.76, "upper grain": 1.78}, "percent_of_channels_reflected": {"lower grain": 65.8, "upper grain": 66.2}, "percent_that_must_reflect_for_want_of_a_channel_at_the_same_wavevector_of_this_cell": {"lower grain": 7.0, "upper grain": 8.0}, "program's_estimate_of_the_k_sum's_error_in_the_conductance_percent": 0.4}, "LAK": {"specific_resistance_fOhm_m2": 1.34, "conductance_per_fOhm_m2": 0.5114, "perfect_crystal's_ballistic_conductance_per_fOhm_m2": {"lower grain": 1.63, "upper grain": 1.65}, "percent_of_channels_reflected": {"lower grain": 68.6, "upper grain": 69.0}, "percent_that_must_reflect_for_want_of_a_channel_at_the_same_wavevector_of_this_cell": {"lower grain": 6.0, "upper grain": 7.0}, "program's_estimate_of_the_k_sum's_error_in_the_conductance_percent": 0.5}, "PBEsol+SOC": {"specific_resistance_fOhm_m2": 1.11, "conductance_per_fOhm_m2": 0.596, "perfect_crystal's_ballistic_conductance_per_fOhm_m2": {"lower grain": 1.75, "upper grain": 1.77}, "percent_of_channels_reflected": {"lower grain": 65.9, "upper grain": 66.3}, "percent_that_must_reflect_for_want_of_a_channel_at_the_same_wavevector_of_this_cell": {"lower grain": 7.0, "upper grain": 8.0}, "program's_estimate_of_the_k_sum's_error_in_the_conductance_percent": 0.5}}, "range_across_methods_as_percent_of_their_mean": 20.8, "resistivity_that_one_such_boundary_across_a_line_every_10_nm_would_add_uOhm_cm": {"r²SCAN": 12.0, "PBEsol": 11.0, "LAK": 13.4, "PBEsol+SOC": 11.1}, "copper_calculated_likewise": {"boundary": "Σ5 (210)[001] symmetric tilt boundary", "specific_resistance_fOhm_m2": {"r²SCAN": 0.142, "PBEsol": 0.14, "LAK": 0.146}, "this_boundary's_over_that": {"r²SCAN": 8.5, "PBEsol": 7.9, "LAK": 9.2}}, "the_boundary": {"about": "In r²SCAN, for the clean boundary in the periodic bicrystal. A bond joins atoms within 3.99 Å. An atom is disturbed if its neighbours lie, as a root mean square, over a tenth of the shortest bond from their places in either grain. The grains are distorted even in their middles, so the bicrystal's two boundaries interact. ", "lattice_constants_A": [3.305, 3.305, 3.305], "energy_J_m2": 1.338, "excess_volume_A3_per_A2": 0.23, "repeat's_area_A2": 80.3, "the_boundary's_plane_is": "no mirror or glide plane", "disturbed_atoms_per_nm2": 39.9, "net_bonds_missing_per_nm2": 6.2, "shortest_distances_A": {"bicrystal": {"Ta–Ta": 2.55}, "bulk": {"Ta–Ta": 2.86}}}, "its_electrons": {"method": "r²SCAN", "percent_reflected_at_0.15_eV_below_the_Fermi_level_at_it_and_0.15_eV_above": [67, 67, 68], "least_and_most_Bader_charge_e": {"between_the_crystals": {"Ta": [-0.25, 0.29]}, "in_the_lower_crystal": {"Ta": 0.0}}}, "structure": {"repeat_in_the_plane_A": [[9.3474, 0.0, 0.0], [0.0, 8.5862, 0.0]], "lower_crystal": {"fills_the_heights_below_A": 3.377, "vectors_A": [[-4.6737, 0.0, 0.0], [0.0, -8.5862, 0.0], [2.3369, -1.59, 0.4497]], "atoms_A": [["Ta", 4.674, 4.293, 6.75]]}, "atoms_between_A": [["Ta", 7.008, 6.84, 3.61], ["Ta", 2.34, 6.84, 3.61], ["Ta", 0.0, 5.231, 4.044], ["Ta", 4.674, 5.245, 4.052], ["Ta", 2.349, 3.657, 4.509], ["Ta", 6.998, 3.657, 4.509], ["Ta", 4.674, 2.064, 4.981], ["Ta", 0.0, 2.061, 4.963], ["Ta", 6.998, 0.47, 5.405], ["Ta", 2.349, 0.47, 5.405], ["Ta", 0.0, 7.47, 5.813], ["Ta", 4.674, 7.485, 5.864], ["Ta", 2.347, 5.878, 6.314], ["Ta", 7.001, 5.878, 6.314], ["Ta", 4.674, 4.289, 6.772], ["Ta", 0.0, 4.287, 6.729], ["Ta", 6.997, 2.695, 7.188], ["Ta", 2.35, 2.695, 7.188], ["Ta", 0.0, 1.118, 7.625], ["Ta", 4.674, 1.103, 7.752], ["Ta", 7.016, 8.122, 8.081], ["Ta", 2.331, 8.122, 8.081], ["Ta", 0.0, 6.523, 8.509], ["Ta", 4.674, 6.553, 8.543], ["Ta", 2.381, 4.88, 9.019], ["Ta", 6.966, 4.88, 9.019], ["Ta", 0.0, 3.369, 9.381], ["Ta", 4.674, 3.316, 9.485], ["Ta", 2.367, 1.773, 9.917], ["Ta", 6.981, 1.773, 9.917], ["Ta", 0.0, 0.188, 10.301], ["Ta", 7.103, 7.156, 10.646], ["Ta", 2.244, 7.156, 10.646], ["Ta", 4.674, 8.557, 10.895], ["Ta", 4.674, 5.512, 11.141], ["Ta", 0.0, 5.612, 11.164], ["Ta", 0.0, 2.435, 11.879], ["Ta", 2.301, 4.069, 12.051], ["Ta", 7.047, 4.069, 12.051], ["Ta", 4.674, 2.455, 12.192], ["Ta", 7.11, 0.835, 12.558], ["Ta", 2.238, 0.835, 12.558], ["Ta", 3.127, 6.79, 13.185], ["Ta", 6.22, 6.79, 13.185], ["Ta", 0.0, 7.551, 13.245], ["Ta", 0.0, 4.659, 13.771], ["Ta", 4.674, 4.594, 13.91], ["Ta", 4.674, 0.394, 14.046], ["Ta", 0.0, 1.743, 14.338], ["Ta", 2.908, 2.512, 14.92], ["Ta", 6.439, 2.512, 14.92], ["Ta", 2.116, 8.302, 15.337], ["Ta", 7.232, 8.302, 15.337], ["Ta", 2.239, 5.261, 15.353], ["Ta", 7.109, 5.261, 15.353], ["Ta", 4.674, 6.879, 16.047], ["Ta", 0.0, 4.047, 16.592], ["Ta", 0.0, 6.848, 16.645], ["Ta", 4.674, 4.085, 16.71], ["Ta", 4.674, 1.148, 16.773], ["Ta", 0.0, 1.234, 16.876], ["Ta", 7.024, 3.116, 17.921], ["Ta", 2.323, 3.116, 17.921], ["Ta", 6.989, 6.002, 18.007], ["Ta", 2.359, 6.002, 18.007], ["Ta", 6.989, 0.234, 18.069], ["Ta", 2.358, 0.234, 18.069], ["Ta", 4.674, 7.882, 19.3], ["Ta", 0.0, 7.876, 19.362], ["Ta", 4.674, 5.016, 19.35], ["Ta", 0.0, 5.036, 19.339], ["Ta", 4.674, 2.205, 19.361], ["Ta", 0.0, 2.204, 19.414], ["Ta", 2.335, 4.068, 20.671], ["Ta", 7.013, 4.068, 20.671], ["Ta", 2.346, 1.205, 20.701], ["Ta", 7.001, 1.205, 20.701], ["Ta", 2.338, 6.928, 20.696], ["Ta", 7.01, 6.928, 20.696], ["Ta", 0.0, 0.251, 22.031], ["Ta", 4.674, 0.249, 22.032], ["Ta", 0.0, 5.967, 22.027], ["Ta", 4.674, 5.979, 22.018], ["Ta", 0.0, 3.125, 22.035], ["Ta", 4.674, 3.109, 22.044], ["Ta", 7.007, 7.895, 23.402], ["Ta", 2.34, 7.895, 23.402], ["Ta", 7.005, 5.037, 23.383], ["Ta", 2.342, 5.037, 23.383], ["Ta", 7.01, 2.168, 23.396], ["Ta", 2.337, 2.168, 23.396]], "upper_crystal": {"fills_the_heights_above_A": 24.065, "vectors_A": [[0.0, -2.8621, 0.0], [4.6737, 0.0, 0.0], [-2.3369, -0.954, 1.3492]], "atoms_A": [["Ta", 2.337, 9.787, 20.692]]}}, "notes_on_the_results": {"doubts": ["The bicrystal in which it was searched was distorted even in its grains' middles, so thicker grains may have another form.", "In the transmission's longer slab r²SCAN leaves a force of 0.10 eV/Å on a relaxed atom."]}, "run_times": ["r²SCAN relaxation between two leads, in our DFT code (153 atoms): 437 s on 32 vCPUs (AMD EPYC).", "r²SCAN transmission in our DFT code (223 atoms): 245 s on one H100.", "PBEsol transmission in our DFT code (223 atoms): 6,680 s on 32 vCPUs (Intel Xeon).", "LAK transmission in our DFT code (223 atoms): 13,379 s on 32 vCPUs (AMD EPYC).", "PBEsol+SOC transmission in our DFT code (223 atoms): 1,563 s on one H100."]}